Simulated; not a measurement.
{"formula": "CaCoSnO4", "space_group": "Imma", "property": "refractive index and optical absorption", "method": {"name": "r²SCAN+U by independent particles, moved to HSE06's gap, without excitons, local fields, phonons or spin–orbit coupling", "program": "dft", "known_error": "We have no test on magnets, and in our tests on 54 other crystals with direct gaps over 1.2 eV, it missed the refractive index measured below the gap by 3% on average."}, "notes": ["In a magnet one shift for all transitions is crude, and those within an ion's own shell, which colour many such crystals, are missing.", "The onsets share the error of HSE06's gap. In our tests on 44 magnetic insulators of 3d metals, HSE06 missed the measured gap, mostly an edge of absorption, by 0.7 eV on average, and was usually too wide.", "The remaining notes are on the crystal's structure and ground state.", "In our tests on oxides, the gap in r²SCAN with a U missed measured ones by 0.5 eV on average, and was about as often too wide as too narrow.", "r²SCAN+U can choose the wrong magnetic order, or give one to a crystal that really has none."], "structure": {"cell": {"a": 6.32, "b": 6.333, "c": 9.224}, "sites": [["Ca", "4e", 0, 0.25, 0.6359], ["Co", "4c", 0.25, 0.25, 0.25], ["Sn", "4a", 0, 0, 0], ["O", "8h", 0, 0.0285, 0.2211], ["O", "8i", 0.2182, 0.25, 0.0076]], "relaxed_in": "r²SCAN+U (U = 2.3 eV on Co)", "starting_structure": "a calculated one from the Alexandria database"}, "values": {"refractive_index_at_long_wavelengths": 1.89, "electronic_permittivity": 3.56, "refractive_index_at_589_nm": 1.92, "refractive_index_at_589_nm_by_polarisation": {"along a": 1.9, "along b": 1.94, "along c": 1.92}, "birefringence_at_long_wavelengths": 0.035, "birefringence_at_589_nm": 0.037, "abbe_number": 33, "onset_of_direct_absorption_at_1_per_μm_eV": 4.23, "onset_above_band_gap_eV": 1.08, "onset_of_direct_absorption_at_10_per_μm_eV": 5.14, "direct_absorption_at_589_nm_per_μm": 0, "efficiency_of_an_ideal_solar_cell_0.5_μm_thick_by_direct_absorption_percent": 0.3}, "ground_state": {"method": "r²SCAN+U", "program": "dft", "energy_above_hull_meV_per_atom": 57, "magnetic_order": "antiferromagnetic"}, "notes_on_the_results": {"notes": ["Every transition is moved up by 0.91 eV, which makes the least direct gap 3.20 eV, as in HSE06. The band gap in HSE06 is 3.16 eV, and without phonons nothing is absorbed between the two.", "The transition across r²SCAN+U's least direct gap is forbidden or nearly so: its Kane energy 2|p|²/m is under 0.01 eV. The first transition at that point whose mean Kane energy is 1 eV or more lies 1.52 eV higher.", "Direct absorption that is under 1 per μm, but can still matter in a thick piece, begins at the least direct gap of 3.20 eV.", "Some polarisation reaches 1 per μm at 4.07 eV, and at 4.40 eV all of them do, a spread of 0.33 eV. By axis, it is first reached at 4.40 eV along a, 4.24 eV along b and 4.07 eV along c.", "Up to 10 eV, the mean ε₂, smoothed, has peaks of 3.7 at 8.3 eV and 3.9 at 9.4 eV.", "Sunlight (AM1.5G) offers 1.2 mA/cm² above the band gap of 3.16 eV, of which a film 500 nm thick on a mirror, with no reflection at its front, absorbs 0.1. With only the radiative loss of a perfect absorber with that gap, a film's efficiency would be 0.3%."]}, "run_times": {"this_property": ["HSE06 single point with band energies (28 atoms, 24 k-points, bands at 4 k-points, spin-polarised): 91 s on 16 vCPUs (AMD EPYC).", "r²SCAN+U single point with independent-particle optics, 2 runs (28 atoms, 100 k-points, spin-polarised): 45 s (1 k-point for the optics, 80 empty bands) and 18 min (121 empty bands) on 16 vCPUs (AMD EPYC).", "Together these used 5.3 vCPU-hours."]}}